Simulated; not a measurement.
{"formula": "Sc2RhPdGa4", "space_group": "Amm2", "property": "Bader charges", "method": {"name": "r²SCAN, with Bader's analysis of the density", "program": "our DFT code", "known_error": "In our tests on over 100 crystals, our DFT code's and VASP's mean charges of an element differed by 0.01 e in the median, and by about 0.3 e at most, in perchlorates, where our DFT code's match a calculation with all the electrons."}, "notes": ["A Bader charge is not an oxidation state: in a salt it's usually smaller, and in an alloy it also counts how the atoms share the space.", "Our own script averages the atoms' charges, and gives any maximum of the density on a bond between two like atoms of a non-metal or metalloid to those atoms.", "Electrons between the atoms, as in an electride, count as an atom's unless the density has a maximum there."], "structure": {"cell": {"a": 6.465, "b": 4.231, "c": 9.737}, "sites": [["Sc", "2a", 0, 0, 0], ["Sc", "2b", 0.5, 0, 0.1651], ["Rh", "2a", 0, 0, 0.2826], ["Pd", "2b", 0.5, 0, 0.8793], ["Ga", "4c", 0.1988, 0, 0.7105], ["Ga", "4c", 0.2988, 0, 0.4506]], "relaxed_in": "r²SCAN", "starting_structure": "a calculated one from the Open Quantum Materials Database"}, "values": {"mean_charges_e": {"Sc": 1.6, "Rh": -1.34, "Pd": -1.25, "Ga": -0.15}, "mean_basin_volumes_Å3": {"Sc": 11.5, "Rh": 21.5, "Pd": 21.1, "Ga": 16.9}}, "ground_state": {"method": "r²SCAN", "program": "our DFT code", "energy_above_hull_meV_per_atom": 12, "magnetic_order": "none"}, "run_times": {"this_property": ["Our DFT code, r²SCAN single point with Bader charges (8 atoms, 750 k-points): 48 s on 4 vCPUs (AMD EPYC)."]}}